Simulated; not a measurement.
{"formula": "MnNiAs6", "space_group": "C2/m", "property": "band gap", "method": {"name": "HSE06, without phonons or spin–orbit coupling", "program": "dft", "known_error": "In our tests HSE06 closed several narrow gaps, of up to 0.3 eV, and an optical one of 0.75 eV. A zero can also be false where the real crystal has a lower symmetry."}, "notes": ["The run keeps the crystal's symmetry, so it could miss a gap that needs orbitals or charges to order.", "The remaining notes are on the crystal's structure and ground state.", "r²SCAN can give a metal moments that are too large, or that the real one lacks, and can choose the wrong order."], "values": {"band_gap_eV": 0.0}, "structure": {"cell": {"a": 11.842, "b": 8.405, "c": 8.417, "beta": 134.63}, "sites": [["Mn", "4e", 0.25, 0.25, 0], ["Ni", "4f", 0.25, 0.25, 0.5], ["As", "4i", 0.1557, 0, 0.5067], ["As", "4i", 0.1498, 0, 0.7968], ["As", "8j", -0.0025, 0.352, 0.6508], ["As", "8j", 0.1478, 0.1534, 0.151]], "relaxed_in": "r²SCAN", "starting_structure": "a calculated one from the Alexandria database"}, "ground_state": {"method": "r²SCAN", "program": "dft", "energy_above_hull_meV_per_atom": 30, "band_gap_eV": 0.0, "magnetic_order": "antiferromagnetic"}, "run_times": {"this_property": ["HSE06 single point with band energies (16 atoms, 60 k-points, bands at 8 k-points, spin-polarised): 64 min on 16 vCPUs (Intel Xeon).", "HSE06 single point (16 atoms, 60 k-points, spin-polarised): 4.0 min on 16 vCPUs (Intel Xeon).", "Together these used 18 vCPU-hours."]}}